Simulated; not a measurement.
{"formula": "CuCd2GaS4", "space_group": "Cm", "property": "electronic permittivity and Born charges", "method": {"name": "HSE06 perturbation theory, with the ions held, on the structure from r²SCAN", "program": "dft", "known_error": "In our tests of HSE06 on 19 crystals without moments, the electronic permittivity was typically 2% from the measured one, and at worst 35% too low."}, "notes": ["The structure's stability wasn't tested in HSE06.", "The remaining notes are on the crystal's structure and ground state.", "r²SCAN puts Cu's and Ag's filled d levels too high, so such a compound's gap is typically 0.6 to 1.1 eV too narrow, and can close."], "caution": "Some of these results are doubtful; see the notes after them.", "values": {"electronic_permittivity": null, "refractive_index": null, "principal_refractive_indices": null, "birefringence": null, "reflectance_below_the_gap": null, "electronic_polarisability_Å3_per_formula_unit": null, "electronic_permittivity_tensor": null, "born_charges_e": null}, "structure": {"cell": {"a": 14.671, "b": 3.923, "c": 6.804, "beta": 116.66}, "sites": [["Cu", "2a", 0, 0, 0], ["Cd", "2a", 0.2404, 0, 0.8885], ["Cd", "2a", 0.744, 0, 0.4193], ["Ga", "2a", 0.4957, 0, 0.4688], ["S", "2a", 0.045, 0, 0.6993], ["S", "2a", 0.3212, 0, 0.3088], ["S", "2a", 0.5526, 0, 0.2066], ["S", "2a", 0.8247, 0, 0.8229]], "relaxed_in": "r²SCAN", "starting_structure": "a calculated one from the Alexandria database"}, "ground_state": {"method": "r²SCAN", "program": "dft", "energy_above_hull_meV_per_atom": 74, "magnetic_order": "none"}, "notes_on_the_results": {"notes": ["The numbers that follow are only as calculated, and are too unsure to count as results. The response to a field didn't converge with the k-points of our usual mesh, and no finer one was run.", "Electronic permittivity ε∞, with the ions held: 5.58 along b, and from 5.75 to 5.87 in the plane of a and c, with a mean of 5.73. Well below the gap and above the vibrations, the mean gives a refractive index of 2.395, and the birefringence is 0.061.", "Born charges in e, as means over directions, with their range over an element's sites: Cu +0.91, Cd +2.08 to +2.12, Ga +2.69, S −2.13 to −1.76.", "Where the gap without exact exchange is narrow or closed, as it is here, HSE06's electronic permittivity can be far off."]}, "run_times": {"this_property": ["HSE06 single point (8 atoms, 48 k-points): 24 s on 16 vCPUs (AMD EPYC).", "HSE06 DFPT permittivity and Born charges with their ground state (8 atoms, 48 k-points): 17 min on 16 vCPUs (AMD EPYC).", "Together these used 4.7 vCPU-hours."]}}